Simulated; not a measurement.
{"formula": "BaLaAuS3", "space_group": "Cmcm", "property": "large polarons", "method": {"name": "r²SCAN+rVV10, by Fröhlich's model and Feynman's solution of it, from the band masses, the Born charges and the vibrations at Γ, with the response to a field in r²SCAN", "program": "dft", "known_error": "In our tests on six simple semiconductors and halides, the electrons' coupling lay within 20% of the value that follows from measurements in five (listed by Devreese, arXiv:cond-mat/0004497) and was half of it in CuCl (whose measured phonon we took from memory), and holes, edges of d or f bands and compounds of Pb, Bi or Po weren't tested."}, "notes": ["Spin–orbit coupling is left out. Where an edge is made of the levels of Au, other than s levels, it can change that carrier's mass severalfold, and the other values change with the mass.", "Masses are in electron masses, at the polar phonons' energy from each band edge, and α is the Fröhlich coupling. The model leaves out short-range forces, which can trap a carrier whatever its α.", "Here k is in the reciprocal vectors of the cell that is given.", "The remaining notes are on the crystal's structure and ground state.", "The gap in r²SCAN+rVV10 is typically 20 to 30% too narrow, by our tests."], "caution": "Some of these results are doubtful; see the notes after them.", "values": {"electron_frohlich_coupling": null, "electron_polaron_binding_meV": null, "electron_polaron_mass_m_e": null, "hole_frohlich_coupling": null, "hole_polaron_binding_meV": null, "hole_polaron_mass_m_e": null, "mean_longitudinal_polar_phonon_meV": null}, "structure": {"cell": {"a": 4.206, "b": 13.653, "c": 10.687}, "sites": [["Ba", "4c", 0, 0.2531, 0.25], ["La", "4a", 0, 0, 0], ["Au", "4c", 0, 0.5342, 0.25], ["S", "4c", 0, 0.9215, 0.25], ["S", "8f", 0, 0.3591, 0.5608]], "relaxed_in": "r²SCAN+rVV10", "starting_structure": "a calculated one, made by putting other elements into a structure from the Materials Project or the Crystallography Open Database and relaxing it with the learned potential PET-OMat"}, "ground_state": {"method": "r²SCAN+rVV10", "program": "dft", "energy_above_hull_meV_per_atom": 27, "magnetic_order": "none"}, "notes_on_the_results": {"notes": ["A polar vibration is so soft that the coupling depends on small errors in the forces. The lowest polar one lies at 19 cm⁻¹, and its kinetic energy is 64% Au, 14% La and 13% S. Adding (2.5 meV)² to the square of each vibration's energy changes the coupling by more than our limit of 8%.", "ε∞ is 6.39 and ε₀ is 18.7, and 1/ε∞ − 1/ε₀, as a mean over directions, is 0.101. The longitudinal polar modes that screen most lie between 6 and 34 meV. One mean stands for them only roughly. Of all this, only ε∞ counts as a value.", "Electrons, at the zone-boundary point k = (0, 1, 0): the conductivity mass is 1.1, and α uses ⟨√m⟩² = 1.2. Summed over the polar modes, α is 2.88, and with a mean phonon of 23 meV the length √(ħ/2mω) is 11.8 Å. The polaron is bound by 68.5 meV, and its mass is 2.2. With the band's anisotropy, the coupling is taken to add to the polaron's mass as α = 3.18 would in a round band. Another valley at Γ, 0.09 eV further from the gap, is left out. None of these numbers for the electrons counts as a value, since they rest on that soft vibration.", "Holes, at Γ: the conductivity mass is 0.66, and α uses ⟨√m⟩² = 0.78. Summed over the polar modes, α is 2.30, and with a mean phonon of 23 meV the length √(ħ/2mω) is 14.5 Å. The polaron is bound by 55.0 meV, and its mass is 1.3. With the band's anisotropy, the coupling is taken to add to the polaron's mass as α = 3.04 would in a round band. By direction and band, the masses run from about 0.30 to 1.4 or more, so one mass stands for them only roughly. None of these numbers for the holes counts as a value, since they rest on that soft vibration.", "The lowest vibration at Γ, at 19 cm⁻¹, is too near zero to tell whether the crystal would distort."]}, "run_times": {"this_property": ["r²SCAN+rVV10 finite-difference Γ-point phonons with their ground state (12 atoms, 81 k-points): 60 s on 16 vCPUs (AMD EPYC).", "r²SCAN DFPT permittivity and Born charges with their ground state (12 atoms, 81 k-points, further k-points of its own for the field's response): 73 s on 4 vCPUs (Intel Xeon 6975P-C).", "r²SCAN+rVV10 single point with band energies, 3 runs (12 atoms, 48 k-points): from 6 s (bands at 4 k-points) to 22 s (bands at 56 k-points) on 4 vCPUs, summing to 49 s.", "r²SCAN+rVV10 single point with band energies (12 atoms, 48 k-points, bands at 4 k-points): 4 s on 16 vCPUs (AMD EPYC).", "Together these used 25 vCPU-minutes."]}}